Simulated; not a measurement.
{"formula": "BiB3O6", "space_group": "Pca2_1", "property": "point defect", "of": {"defect": "interstitial B"}, "method": {"name": "r²SCAN supercell at one k-point, searched from several starting structures in PBEsol, relaxed in VASP, given its energies by single points in our DFT code, corrected for its size, and set against HSE06's band edges", "program": "VASP 6.6.1 for the supercells' structures, with our DFT code for their energies, our DFT code for the band edges and the permittivity, and pydefect 0.10.1 for the correction", "known_error": "This sort of defect wasn't checked systematically, but donors' levels deeper than 0.1 eV were 0.4 eV from measured ones on average, and anion vacancies' 0.6 eV; formation energies were 0.5 eV off for Schottky and Frenkel pairs, nearly all in halides, and a like calculation of neutral oxygen vacancies was 0.8 eV off. All those tests but the oxygen vacancies' had VASP's energies for the supercells, and not our DFT code's. The cells weren't relaxed again in our DFT code, which would usually change the energies only slightly. A capture's relaxation and emission peak are more sensitive to that."}, "notes": ["The remaining notes are on the crystal's structure and ground state.", "With spin–orbit coupling a gap in r²SCAN is usually too narrow, so it needn't be nearer the real one than the gap without."], "values": {"host_band_gap_eV": 5.37, "stable_charges": [3, 1, 0, -1], "further_charges_may_be_stable": true, "transition_levels": [{"charges": "+3/+1", "above_valence_band_eV": 3.14, "below_conduction_band_eV": 2.23}, {"charges": "+1/0", "above_valence_band_eV": 4.76, "below_conduction_band_eV": 0.61}, {"charges": "0/-1", "above_valence_band_eV": 5.3, "below_conduction_band_eV": 0.07}], "formation_energy_with_fermi_level_at_valence_band_top_eV": {"+3": -5.34, "+2": -2.14, "+1": 0.95, "0": 5.7, "-1": 11.01}, "formation_energy_with_fermi_level_in_mid_gap_eV": 2.72, "growth_for_these_energies": {"favours_the_defect": "most", "chemical_potentials_from_elements_at_0_K_eV": {"B": -2.37}, "in_equilibrium_with": ["elemental Bi", "solid B₂O₃ from the Materials Project"]}, "opposite_growth": {"chemical_potentials_from_elements_at_0_K_eV": {"B": -4.9}, "in_equilibrium_with": ["O₂ gas at 1000 K and 1 bar", "solid Bi₃B₅O₁₂ from the Materials Project"], "adds_to_formation_energy_eV": 2.53}, "unpaired_electrons": {"+3": 0, "+1": 0, "0": 1, "-1": 0}, "capture_of_a_carrier": {"charge_before": 1, "captures": "hole", "zero_phonon_line_eV": 3.08, "relaxation_energy_eV": 1.09, "mean_phonon_energy_meV": null, "huang_rhys_factor": null, "classical_barrier_to_nonradiative_capture_eV": null, "emission_peak_if_radiative_eV": 1.99, "emission_width_at_300_K_eV": 0.78}}, "structure": {"cell": {"a": 18.464, "b": 4.461, "c": 4.288}, "sites": [["Bi", "4a", 0.1622, 0.1548, 0], ["B", "4a", 0.0016, 0.8245, 0.0808], ["B", "4a", 0.0723, 0.6717, 0.5529], ["B", "4a", 0.2128, 0.634, 0.5298], ["O", "4a", 0.0181, 0.8722, 0.7263], ["O", "4a", 0.0602, 0.3617, 0.628], ["O", "4a", 0.0679, 0.7365, 0.2231], ["O", "4a", 0.1458, 0.7572, 0.6621], ["O", "4a", 0.2116, 0.3093, 0.5374], ["O", "4a", 0.2244, 0.7466, 0.2114]], "relaxed_in": "r²SCAN", "starting_structure": "a calculated one from the Materials Project"}, "ground_state": {"method": "r²SCAN", "program": "our DFT code", "energy_above_hull_meV_per_atom": 0, "magnetic_order": "none"}, "notes_on_the_results": {"notes": ["Charges from +3 to −1 were calculated, in a supercell of 160 atoms whose images lie 8.9 Å apart. There, at one mean-value k-point, away from Γ, VASP relaxed about 35 defect structures with PBEsol, and then, with r²SCAN, the best at each charge that the defect held. A relaxation stops, often at its first step in the second functional, once it is predicted to gain under 4 meV more in the first or 8 meV in the second, and that gain is counted. One that runs out of steps may have up to 50 meV left. The size correction (after Kumagai and Oba) uses a static permittivity of 16 to 27 by axis.", "Aligned by the mean electrostatic potential, HSE06's valence-band top lies 0.68 eV below r²SCAN's, and its conduction-band bottom 0.25 eV above r²SCAN's, whose gap is 4.45 eV with the supercell's settings. These values leave out spin–orbit coupling, which narrows the ground state's gap by 1.05 eV. Unless it is said below, a deep level stays put while those edges move, so its depth changes by that edge's shift.", "The formation energies and levels are from single points in our DFT code with r²SCAN, at the same k-point, on the structures that VASP relaxed: the perfect cell's and the defect's at charges of +3, +2, +1, 0 and −1. The elements' energies are our DFT code's too, as the chemical potentials are. The structures, the spins, the orbitals that decide which states count and the relaxation that follows a capture are VASP's. So are r²SCAN's own gap and band edges above, and the energy by which the perfect crystal traps a carrier, which therefore compares only roughly with the energies here.", "The level (+3/+1) takes more than one electron at once, but there the charge +2 lies 0.06 eV higher, so near that a negative U isn't shown.", "At a charge of +3, it has 3 O at 1.36 to 1.43 Å, and 2 Bi atoms have moved 0.7 to 0.9 Å away from it. At a charge of +1, it has 3 O at 1.43 to 1.62 Å. At a charge of 0, with one unpaired electron and 72% of the atoms' spin on one Bi, it has 3 O at 1.43 to 1.64 Å. At a charge of −1, it has 2 O at 1.42 to 1.53 Å and 1 B at 1.66 Å, and one O atom has moved 0.8 Å away from it.", "From its element at 0 K, whatever else that would form, it costs 2.37 eV less.", "At a charge of +1 the defect can capture a hole from the valence-band top, which frees 3.08 eV. The atoms then move, and give 1.09 eV to phonons, so the emission peaks at 1.99 eV. Of that relaxation, 0.19 eV is the correction for the cell's size, mostly for the ions' polarisation beyond it. The motion and its forces are only those within the cell. By the forces that set off that motion, the phonons' mean energy is 95 meV, and so the Huang–Rhys factor is 12. That makes the band 0.76 eV wide at half its height in the cold, and 0.78 eV at 300 K. The two states' parabolas cross 0.91 eV up, which is the classical barrier to capture without light. Any error in HSE06's gap passes into these energies. This capture is at the level (+2/+1), 3.08 eV above the valence-band top and 2.29 eV below the conduction-band bottom. That isn't among the levels above, since the state at a charge of +2 misses being stable by 0.06 eV where it comes nearest. In that state, with one unpaired electron and 64% of the atoms' spin on one Bi and one B, it has 3 O at 1.40 to 1.51 Å. The atoms' path between the two charges isn't known, so the phonons' energy, the Huang–Rhys factor and the barrier can't be trusted. The hole is taken from its band's edge, though by this method it first traps itself in this crystal, by 0.62 eV, which would lower the zero-phonon line by as much. In our tests in GaN, this method's emission peaks were 0.15 to 0.9 eV too low.", "O₂ is taken as no richer than at 1000 K and 1 bar, and all else is at 0 K. With the Fermi level less than 1.78 eV above the valence-band top its energy is below zero, so it would form until it had pushed the Fermi level back.", "The level (0/−1) lies inside r²SCAN's own conduction band, and would leave the gap if it moved with that edge to HSE06's. The level (0/−1) lies so near the conduction-band bottom that the charge −1 may not be stable. By this method, the last electron at a charge of −1 is bound hardly more deeply, if at all, than one that traps itself in the perfect crystal, which gains 0.61 eV with its self-interaction avoided. So it may belong or pass to the host, and that charge may not be stable. Each charge's spin was chosen at a k-point that splits degenerate levels, and in PBEsol unless another came close there, so a higher one may be the true one. Only its likeliest places were calculated, so a lower one may have been missed. Only the nearest neighbours are listed, so longer bonds may be left out. In such a compound of Bi, HSE06's gap may be too wide as well as too narrow, and the levels' depths err with it. The edges' error also passes into the formation energies of charged states, and of those with a shallow or localised carrier.", "The search started with this B in the crystal's open spaces, in a bond, and sharing a site with an atom of each element, though the outermost charges may have begun only in the open spaces. Where that left a charge with several likely forms, r²SCAN relaxed each, and chose among them. A lower form that none of the starts leads to isn't ruled out.", "The remaining notes are on the crystal's structure and ground state.", "Without spin–orbit coupling, a wide gap in r²SCAN of an oxide of Bi is typically within about 10% of the measured edge of absorption."]}, "run_times": {"this_property": ["Our DFT code, r²SCAN single point, 7 runs: from 19 s (40 atoms, 30 k-points) to 2.0 min (161 atoms, 1 k-point, spin-polarised, charged cell) on 4 vCPUs, summing to 8.0 min.", "Our DFT code, HSE06 single point with band energies (40 atoms, 18 k-points, bands at 5 k-points): 3.0 min on 16 vCPUs (AMD EPYC).", "Our DFT code, r²SCAN single point with band energies (40 atoms, 50 k-points, bands at 4 k-points): 15 s on 16 vCPUs (AMD EPYC).", "Our DFT code, r²SCAN DFPT Γ-point phonons, permittivity and Born charges with their ground state (40 atoms, 30 k-points, further k-points of its own for the field's response): 2.3 min on 16 vCPUs (AMD EPYC).", "pydefect, finite-size charge corrections, 45 runs: 2 to 7 s each on 4 vCPUs (AMD EPYC), summing to 3.0 min.", "Its runs, timed or not, include those on the perfect crystal, and any on an element, but not those behind its hull of competing phases."]}}